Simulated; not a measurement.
{"formula": "CoPd2Cu", "space_group": "P4/mmm", "property": "magnetic moments under pressure", "method": {"name": "r²SCAN, from cells of slightly less and more volume with the shape and atoms relaxed, at 0 K", "program": "dft", "known_error": "In our tests of r²SCAN on three strongly magnetic metals, the net moment's fall with pressure was within 12% of the measured one in two of them, but three times too small in YFe₂, and in 29 crystals whose d ln m/d ln V was 1 or more, another meta-GGA found no magnetic order in half, and typically differed by a factor of two in the rest."}, "notes": ["The remaining notes are on the crystal's structure and ground state.", "r²SCAN puts the magnetic metals Cr, Fe and Co too low in energy beside many of their compounds, so one that has been made can seem unstable, most of all where that element is among its competing phases.", "r²SCAN can give a metal moments that are too large, or that the real one lacks, and can choose the wrong order."], "caution": "Some of these results are doubtful; see the notes after them.", "values": {"log_moment_slope_with_log_volume": 0.08, "hydrostatic_bulk_modulus_GPa": 175}, "structure": {"cell": {"a": 2.712, "c": 7.18}, "sites": [["Co", "1a", 0, 0, 0], ["Pd", "2h", 0.5, 0.5, 0.2482], ["Cu", "1b", 0, 0, 0.5]], "relaxed_in": "r²SCAN", "starting_structure": "a calculated one from the Alexandria database"}, "ground_state": {"method": "r²SCAN", "program": "dft", "energy_above_hull_meV_per_atom": 44, "magnetic_order": "ferromagnetic"}, "notes_on_the_results": {"notes": ["Those differ slightly, which adds to the error of any difference between the runs, and can by itself fail a check.", "With 2% less and more volume (steps of 0.02 in ln V), and the shape and atoms relaxed, in the same magnetic order, the pressure changes by +3.68 and −3.30 GPa, which is a bulk modulus of 175 GPa. Each 1% of volume changes a by 0.31% and c by 0.38%.", "The integral of the spin density's size, which is 0.76 μB per atom, changes by −0.15% when squeezed and by +0.15% when stretched, so d ln m/d ln V is 0.08. The net moment changes by −0.008 and +0.010 μB per formula unit.", "Its elastic constants didn't settle whether the structure is mechanically stable, and these results are for it with its symmetry kept.", "The remaining notes are on the crystal's structure and ground state.", "Another structure of this formula, one built by analogy with a form of MnPd₂Cu, in space group Fm-3m, lies 28 meV per atom below the crystal."]}, "run_times": {"this_property": ["r²SCAN relaxation in a fixed cell, 4 runs (4 atoms, 3,888 k-points, spin-polarised): from 12 s (2 steps) to 28 s (1 step) on 16 vCPUs, summing to 76 s.", "r²SCAN relaxation in a fixed cell, 3 runs (4 atoms, 3,888 k-points, spin-polarised, 1 step): 30 to 39 s each on 16 vCPUs (AMD EPYC), summing to 1.8 min.", "Together these used 49 vCPU-minutes."]}}